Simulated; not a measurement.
{"material": "amorphous In₁₉Sb₈Te₇₃", "family": "selector and phase-change alloys", "design": {"base": "Te", "second": "Sb", "second_percent": 8, "third": "In", "third_percent": 19, "fourth": null, "fourth_percent": 0}, "nominal_atomic_percent": {"In": 19.0, "Sb": 8.0, "Te": 73.0}, "method": "One cell of this glass, which learned potentials quenched from the melt and DFT then relaxed. One cell's values scatter about the glass's. The melts were cooled under a load, which was chosen to bring six trial glasses near their measured densities. So fast a quench leaves more disorder than a real glass has, and the composition may really crystallise or unmix. VASP then calculated the cells in r²SCAN+rVV10 at one k-point, without spin. A cell counts as relaxed if no force is over 0.15 eV/Å. A learned potential proposes how the ions follow a strain or a field, and directions in which it slides are pinned. That can leave one cell's modulus a fifth too high. The moduli are Voigt's averages, an upper bound. Neighbours are counted within 0.4 Å of the sum of their covalent radii but not across four-membered rings, and their means are over the atoms. The mean bond length averages each kind of bond's median. The formation energy is from the elements' crystals and molecules, whose runs had their own cutoff and k-meshes, with no correction. The electrons' responses are plain r²SCAN's. The spectrum is of independent electrons on a finer mesh, with the empty bands raised by HSE06's shift. Tauc's line is fitted where α is 100,000 to 400,000 per cm. The index is at 1550 nm, from that spectrum alone. The index leaves out the defects' absorption, below the Tauc gap or under 0.25 eV in r²SCAN. A nearly gapless cell's index can be a fifth from the others'.", "check_against_measurements": {"summary": "Against measurements on chalcogenide films and glasses, this method's mean error, and its root-mean-square error in a change, were: density 3% low and 4% (32 cases, and 1 with no value); Young's modulus 14% low and 20% (32 cases); index 7% high and 11% (18 cases); dielectric constant κ 4% high and 24% (8 cases, and 2 with no value); Tauc gap 22% low and 29% (27 cases). Over amorphous materials of all sorts, they were 1% high and 2% for 50 bond lengths, and 1% high and 13% for 53 coordination numbers. Between like materials the Tauc gap did no better than predicting no change. There were too few cases to judge dielectric constant κ. No formation energy or thermal conductivity was compared.", "properties": {"density": {"bar": "met", "least_change_taken_as_resolved": "10%"}, "Young's modulus": {"bar": "missed, with an error in a change of 20%, against a bar of 13% and 44% for predicting no change", "least_change_taken_as_resolved": "22%"}, "refractive index": {"bar": "missed, with an error in a change of 11%, against a bar of 3.5% and 22% for predicting no change", "least_change_taken_as_resolved": "13%"}, "mean bond length": {"bar": "missed, with an error in a change of 2.7% among films, against a bar of 2% and 22% for predicting no change", "least_change_taken_as_resolved": "4%"}, "mean coordination number": {"bar": "missed, with an error in a change of 13% (15% among films), against a bar of 10% and 69% for predicting no change", "least_change_taken_as_resolved": "17%"}}, "failed": {"Tauc gap, between like materials": "an error in a change of 29%, against a bar of 9% and 24% for predicting no change"}}, "atoms_in_the_cell": {"In": 18, "Sb": 8, "Te": 71}, "density_g_per_cm3": 5.877, "youngs_modulus_gpa": 24.771, "mean_coordination": 2.969, "mean_bond_length_angstrom": 2.889, "formation_energy_ev_per_atom": -0.118, "refractive_index": 4.629, "tauc_gap_ev": 0.762, "bulk_modulus_gpa": 20.231, "shear_modulus_gpa": 9.557, "hse06_gap_between_levels_at_gamma_ev": 0.338, "failures": ["It gave no response to a field. Its gap in r²SCAN is under 0.25 eV, which is too narrow for a finite field."], "structure_from_the_learned_potential": {"cubic_cell_side_angstrom": 14.877, "positions_angstrom": {"In": [[9.727, 4.633, 2.937], [9.922, 12.158, 0.567], [4.401, 9.982, 6.866], [6.406, 4.099, 0.922], [10.291, 3.868, 10.856], [10.996, 0.281, 13.085], [2.757, 4.987, 2.529], [13.438, 5.675, 4.779], [7.298, 12.375, 7.296], [2.803, 13.303, 6.994], [11.117, 10.594, 5.006], [14.783, 2.982, 7.319], [7.491, 10.601, 12.547], [2.603, 5.944, 6.575], [10.111, 7.942, 12.358], [11.584, 2.14, 5.206], [4.986, 1.639, 7.62], [4.533, 11.482, 2.69]], "Sb": [[3.063, 3.497, 13.476], [14.472, 8.235, 13.664], [8.173, 0.372, 9.679], [6.134, 5.146, 4.816], [5.969, 7.033, 12.731], [7.842, 1.139, 3.42], [0.918, 9.219, 9.858], [6.416, 2.828, 11.784]], "Te": [[3.575, 7.926, 8.503], [3.18, 13.113, 0.876], [8.751, 3.19, 5.263], [7.114, 12.338, 3.38], [10.845, 7.172, 4.354], [7.103, 7.267, 6.994], [14.155, 7.054, 8.399], [5.595, 12.575, 12.617], [10.273, 10.87, 12.918], [14.839, 0.086, 2.868], [2.739, 11.245, 4.985], [1.076, 4.044, 4.961], [10.87, 1.396, 9.205], [13.525, 10.663, 3.613], [11.36, 3.058, 13.284], [7.06, 8.871, 14.811], [10.402, 14.653, 3.703], [5.201, 1.847, 14.427], [2.647, 1.069, 6.277], [0.411, 10.595, 0.16], [7.077, 9.892, 5.798], [0.143, 7.868, 5.879], [14.244, 10.997, 7.694], [4.988, 4.424, 7.563], [7.467, 13.524, 0.832], [2.749, 0.029, 2.907], [8.715, 12.262, 9.706], [7.496, 6.327, 2.441], [1.585, 9.136, 2.335], [7.695, 8.382, 10.777], [4.912, 3.008, 3.309], [1.418, 2.669, 1.172], [10.914, 9.252, 7.51], [13.407, 0.598, 6.798], [4.699, 12.12, 8.732], [1.082, 4.926, 9.069], [0.367, 6.667, 1.708], [10.349, 13.151, 6.085], [2.003, 11.945, 11.073], [3.667, 10.587, 13.017], [12.408, 14.474, 10.691], [0.205, 4.807, 12.376], [8.937, 2.463, 1.156], [14.211, 4.166, 0.078], [12.236, 4.35, 7.085], [5.093, 0.609, 10.235], [12.457, 3.659, 2.931], [7.26, 0.262, 6.621], [13.351, 9.622, 11.405], [1.983, 7.759, 12.193], [2.596, 0.403, 12.449], [0.395, 14.814, 13.998], [3.975, 7.008, 4.275], [4.438, 9.06, 1.221], [4.352, 4.663, 11.089], [11.53, 6.352, 10.54], [11.512, 11.661, 8.817], [14.458, 12.405, 12.611], [11.756, 8.671, 1.54], [13.905, 2.381, 11.391], [7.925, 5.092, 13.311], [9.711, 6.247, 6.846], [1.43, 1.55, 10.109], [14.149, 13.203, 4.842], [12.165, 13.792, 0.33], [8.003, 3.52, 9.307], [4.01, 5.803, 0.06], [10.478, 6.72, 0.025], [8.254, 0.118, 12.657], [0.486, 13.308, 8.697], [9.487, 10.162, 2.547]]}}, "structure_relaxed_by_dft": {"cubic_cell_side_angstrom": 15.065, "positions_angstrom": {"In": [[9.713, 4.638, 3.003], [10.102, 12.224, 0.689], [4.277, 10.169, 6.855], [6.61, 4.224, 0.66], [10.521, 3.754, 11.008], [11.14, 0.125, 13.304], [2.914, 5.215, 2.376], [12.694, 6.165, 5.206], [7.018, 12.508, 7.624], [2.589, 13.575, 7.078], [11.212, 10.908, 4.971], [0.078, 3.067, 7.003], [7.734, 10.92, 12.434], [2.854, 5.917, 6.637], [10.603, 8.138, 12.359], [11.611, 2.378, 5.25], [5.159, 1.458, 8.025], [4.575, 11.633, 2.773]], "Sb": [[3.162, 3.652, 13.517], [14.684, 8.236, 13.81], [8.352, 0.295, 9.911], [6.449, 5.671, 4.429], [6.263, 7.21, 12.638], [8.066, 1.026, 3.383], [0.77, 9.09, 9.955], [6.56, 2.849, 11.967]], "Te": [[3.458, 8.034, 8.457], [3.294, 13.404, 1.038], [8.74, 3.169, 5.299], [7.234, 12.176, 3.557], [9.946, 7.082, 5.128], [6.582, 6.609, 8.006], [14.65, 6.871, 8.438], [5.622, 12.673, 13.027], [10.462, 11.117, 13.155], [0.373, 0.635, 3.109], [2.613, 11.545, 5.013], [1.05, 4.648, 4.89], [11.087, 1.243, 9.361], [13.703, 10.369, 3.767], [11.563, 2.913, 13.476], [7.115, 9.053, 14.696], [10.711, 14.969, 3.75], [5.268, 1.936, 14.525], [2.817, 1.255, 6.498], [0.442, 10.638, 0.133], [6.989, 10.136, 6.121], [14.475, 8.337, 5.663], [14.422, 11.084, 7.664], [5.222, 4.262, 7.099], [7.686, 13.66, 1.129], [3.112, 0.199, 3.056], [8.78, 12.443, 9.826], [7.828, 6.545, 2.028], [1.693, 9.267, 2.325], [8.095, 8.596, 10.782], [5.233, 3.431, 3.176], [1.653, 2.817, 1.082], [10.732, 9.425, 7.31], [13.57, 0.645, 6.805], [4.428, 12.24, 8.876], [1.283, 4.679, 9.108], [0.545, 6.802, 1.486], [10.693, 13.451, 6.137], [1.867, 12.095, 11.321], [3.683, 10.735, 13.344], [12.487, 14.469, 10.882], [0.138, 4.724, 12.47], [9.075, 2.487, 1.147], [14.51, 4.214, 0.062], [12.427, 4.277, 7.354], [5.316, 0.426, 10.616], [12.535, 4.192, 3.112], [7.371, 0.141, 6.815], [13.417, 9.616, 11.567], [1.962, 7.749, 12.242], [2.541, 0.509, 12.596], [0.392, 14.954, 14.178], [4.086, 7.293, 4.225], [4.475, 9.249, 1.104], [4.496, 4.553, 11.087], [11.756, 6.213, 10.571], [11.741, 11.602, 8.738], [14.576, 12.536, 12.864], [11.953, 8.565, 1.692], [13.995, 2.266, 11.586], [8.123, 5.137, 13.27], [9.249, 6.039, 7.678], [1.343, 1.424, 10.221], [14.562, 13.852, 4.989], [12.345, 13.929, 0.427], [8.111, 3.369, 9.519], [4.266, 5.975, 14.931], [10.78, 6.819, 14.871], [8.365, 0.089, 12.859], [0.375, 13.402, 8.942], [9.665, 10.114, 2.589]]}}, "run_times": ["melt and quench on a learned NEP in LAMMPS, and an anneal on PET-MAD-S 1.6, 6 runs (97 to 103 atoms): 1,127 to 1,364 s each on 4 vCPUs (AMD EPYC).", "r²SCAN+rVV10 relaxation in VASP, 6 runs (97 to 103 atoms): 718 to 2,279 s each on 16 vCPUs (AMD EPYC, Intel Xeon).", "r²SCAN response to a field in VASP (97 atoms): 11,735 s on 16 vCPUs (AMD EPYC).", "r²SCAN+rVV10 force constants in VASP (97 atoms): 595 s on 16 vCPUs (Intel Xeon).", "r²SCAN+rVV10 elastic constants in VASP, 6 runs (97 to 103 atoms): 1,002 to 1,701 s each on 16 vCPUs (AMD EPYC, Intel Xeon).", "HSE06 levels in VASP, 4 runs (97 to 103 atoms): 258 to 451 s each on 16 vCPUs (AMD EPYC, Intel Xeon).", "r²SCAN optical spectrum in VASP, 4 runs (97 to 103 atoms): 439 to 1,146 s each on 16 vCPUs (Intel Xeon).", "r²SCAN response to a field in VASP, with no result, 3 runs: 107 to 10,652 s each on 16 vCPUs (AMD EPYC)."]}